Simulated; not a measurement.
{"formula": "Sr2NdSbO6", "space_group": "P2_1/c", "property": "relaxed structure and formation energy", "method": {"name": "r²SCAN", "program": "our DFT code", "known_error": "On compounds of trivalent lanthanides with 4f in the core in our tests, it missed measured volumes by 1.5% and five formation enthalpies by 0.1 eV per atom on average. Its competing phases and elements may have used any of our builds. Put on one zero, their energies agreed within 0.13 meV per atom in nine of ten, but about one magnetic run in fifty ended in another state."}, "notes": ["A learned potential took the relaxation's first steps, and DFT finished it. No distortion of lower symmetry was looked for, except any that an order of spins or orbitals brings, so the crystal may be unstable against one.", "The values with spin–orbit coupling rest on a further run, with no atom moved. All the others leave it out.", "The hull is built from a list of measured and predicted phases of these elements, in the same method. Most of those were relaxed by a learned potential and then loosely by DFT, which in a few left the potential's cell as it was.", "A label such as O1 counts that element's sites, in the structure's order.", "Nd is calculated as trivalent, with its 4f electrons held in the core, so their moment and levels are left out. Its PAW file is pslibrary's, regenerated with an added f projector that was set by agreement with VASP.", "Holding 4f in the core leaves false steps in formation energy from one lanthanide to the next. In our tests against measurement, and relative to La₂O₃, the sesquioxides in plain r²SCAN are bound too weakly by 0.4 eV for each Pr, 0.25 for Nd and 0.1 for Sm, and too strongly by up to 0.1 for Tb to Er and 0.2 for Tm. Gd's and Lu's, with 4f in the valence, are 0.15 and 0.2 too weak on that scale. The steps are smaller in alloys. The energy above the hull mostly cancels these steps. A frozen 4f shell overstates the lanthanides' contraction. In our r²SCAN tests against measured cells, insulators' volumes were typically 2% too large with Pr or Nd and 1 to 2% too small with Dy to Tm, against 0.5% too large with Y, La or Lu.", "The gap in r²SCAN is usually too narrow, but the 4f levels that are left out, above all Pr's and Tb's, can really lie inside a wide gap, and make the real one narrower still.", "Its values with spin–orbit coupling are our DFT code's without it, plus the changes that VASP finds in r²SCAN, since our DFT code can't add it with our PAW files that hold 4f electrons in the core."], "caution": "Some of these results are doubtful; see the notes after them.", "structure": {"cell": {"a": 5.883, "b": 6, "c": 10.21, "beta": 124.8}, "sites": [["Sr", "4e", 0.2612, 0.0418, 0.75], ["Nd", "2a", 0, 0, 0], ["Sb", "2d", 0.5, 0, 0.5], ["O", "4e", 0.1817, 0.0314, 0.2716], ["O", "4e", 0.2735, 0.6894, 0.045], ["O", "4e", 0.3669, 0.2281, 0.0513]], "relaxed_in": "r²SCAN", "before_relaxation": {"source": "a calculated one from the Open Quantum Materials Database", "space_group": "P2_1/c", "cell": {"a": 5.878, "b": 5.988, "c": 10.212, "beta": 124.97}, "sites": [["Sr", "4e", 0.2613, 0.0436, 0.7502], ["Nd", "2a", 0, 0, 0], ["Sb", "2d", 0.5, 0, 0.5], ["O", "4e", 0.1774, 0.0313, 0.2697], ["O", "4e", 0.2716, 0.6884, 0.0463], ["O", "4e", 0.3685, 0.2238, 0.051]]}}, "values": {"formation_energy_eV_per_atom": -2.846, "energy_above_hull_meV_per_atom": 0, "band_gap_eV": 4.51, "gap_is_direct": false, "least_direct_gap_eV": 4.64, "density_g_per_cm3": 6.03, "volume_Å3_per_atom": 14.8, "magnetic_order_without_4f_moments": "none", "formation_energy_with_spin_orbit_eV_per_atom": -2.84, "band_gap_with_spin_orbit_eV": 4.49, "least_direct_gap_with_spin_orbit_eV": 4.64, "dimensions_of_bonding": 3, "is_polar": false, "nearest_neighbours_Å": {"Sb–O": 1.99, "Nd–O": 2.33, "Sr–O": 2.52}, "neighbours": {"Sr": "8 O at 2.52 to 2.99 Å [2 more O at 3.44 to 3.49 Å]", "Nd": "6 O (2 at 2.33, 2 at 2.34 and 2 at 2.35 Å) [NdO₆ octahedron]", "Sb": "6 O (2 at 1.99 and 4 at 2.00 Å) [SbO₆ octahedron]", "O1": "1 Sb at 2.00 Å, 1 Nd at 2.34 Å and 2 Sr at 2.52 and 2.64 Å", "O2": "1 Sb at 1.99 Å, 1 Nd at 2.33 Å and 3 Sr (1 at 2.55, 1 at 2.82 and 1 at 2.99 Å)", "O3": "1 Sb at 2.00 Å, 1 Nd at 2.35 Å and 3 Sr (1 at 2.54, 1 at 2.80 and 1 at 2.99 Å)"}, "shortest_distances_of_other_pairs_Å": {"Sr–Sb": 3.46, "Sr–Nd": 3.46}, "lowest_mixture_of_other_formulas": [{"formula": "Sr6Sb2O11", "space_group": "P1", "share_of_atoms": 0.633, "formation_energy_eV_per_atom": -2.655, "structure_is_by_analogy": true}, {"formula": "Nd3SbO7", "space_group": "Cmcm", "share_of_atoms": 0.367, "formation_energy_eV_per_atom": -3.105, "structure_is_from": "the Materials Project"}], "energy_above_that_mixture_meV_per_atom": -26}, "measured": ["Measured on Sr2NdSbO6 (tetragonal): density 6.13 g/cm³."], "notes_on_the_results": {"notes": ["Through its 8 O, Sr shares faces with 1 Nd and 1 Sb, edges with 4 Sr, 2 Nd and 2 Sb, and corners with 6 Sr, 1 Nd and 1 Sb. Through its 6 O, Nd shares faces with 2 Sr, edges with 4 Sr, and corners with 2 Sr and 6 Sb. Through its 6 O, Sb shares faces with 2 Sr, edges with 4 Sr, and corners with 2 Sr and 6 Nd.", "The formation energy is relative to fcc Sr (ferromagnetic in r²SCAN, unlike the real metal; the moments lower that metal by about 8 meV per Sr atom), double hcp Nd, rhombohedral Sb and O₂ molecules.", "Learned potentials relaxed some other structures of this formula and put them higher, and DFT didn't calculate them, so one may still be lower. The nearest are in space groups Pn-3 and Fm-3m, and are estimated to lie about 30 and 90 meV per atom higher.", "The relaxed crystal is itself among the listed phases, one built by analogy with a form of Sr₂SmSbO₆.", "No moments survive from a start with parallel spins.", "The band gap is indirect, from the zone-boundary point k = (0, 0.5, 0.5) to Γ. The least direct gap lies at Γ. Here k is in the reciprocal axes of the conventional cell.", "In VASP's r²SCAN, the gap with spin–orbit coupling is 4.48 eV, against 4.50 eV without it."]}, "run_times": {"relaxation_and_ground_state": ["The learned potential PET-OMat, first guess at the structure, which DFT may not use (20 atoms): 9 s on 4 vCPUs (AMD EPYC).", "Our DFT code, r²SCAN single point (20 atoms, 36 k-points, spin-polarised): 18 s on 4 vCPUs (AMD EPYC).", "Our DFT code, r²SCAN single point (20 atoms, 140 k-points): 10 s on 16 vCPUs (AMD EPYC).", "Our DFT code, r²SCAN relaxation (20 atoms, 36 k-points, 5 steps): 7 s on 16 vCPUs (AMD EPYC).", "Our DFT code, r²SCAN single point with band energies (20 atoms, 36 k-points, bands at 96 k-points): 14 s on 16 vCPUs (AMD EPYC).", "Our DFT code, r²SCAN single point with band energies (20 atoms, 36 k-points, bands at 19 k-points): 16 s on 4 vCPUs (AMD EPYC)."]}}